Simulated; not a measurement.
{"formula": "La2IrPdAg", "space_group": "P4/nmm", "property": "Mössbauer parameters", "of": {"nucleus": "193Ir"}, "method": {"name": "r²SCAN", "program": "dft", "known_error": "These runs use's own PAW data, which differ from the ground state's."}, "notes": ["Spin–orbit coupling is left out, which can move the gradients at and beside Ir. In our tests it moved some heavy elements' by next to nothing, and Bi's in Bi₂Se₃ by over half."], "structure": {"origin_choice": 2, "cell": {"a": 4.166, "c": 13.931}, "sites": [["La", "2c", 0.25, 0.25, 0.1934], ["La", "2c", 0.25, 0.25, 0.6071], ["Ir", "2c", 0.25, 0.25, 0.3895], ["Pd", "2c", 0.25, 0.25, 0.8564], ["Ag", "2a", 0.75, 0.25, 0]], "relaxed_in": "r²SCAN", "starting_structure": "a calculated one from the Alexandria database"}, "values": {"sites": {"Ir": {"isomer_shift_mm_per_s": 3.6, "quadrupole_splitting_mm_per_s": 1.46, "Vzz_1e21_V_per_m2": 9.49, "asymmetry": 0, "Vzz_axis": "along c (towards a neighbouring La)"}}}, "ground_state": {"method": "r²SCAN", "program": "dft", "energy_above_hull_meV_per_atom": 47, "magnetic_order": "none"}, "notes_on_the_results": {"notes": ["The parameters are for atoms at rest. Velocities are for the γ ray of 73 keV. The splitting has the sign of eQVzz, for the ground level's tabulated quadrupole moment Q of +751 mb (Stone, IAEA, INDC(NDS)-0833, 2021).", "By Löwdin's projections in the DFT code, Ir's d orbitals hold 8.22 electrons, and dxy + dx²−y² − (dxz + dyz)/2 − dz² is +0.06, with z along the axis of Vzz. These counts move charge from anions to cations, so they compare only between sites with like neighbours, and to about 0.03 electron. A positive imbalance makes Vzz more positive, but uneven p orbitals, which aren't counted, often outweigh it.", "The isomer shift is against Ir metal, from the density at the nucleus by a straight line that is fitted to the measured shifts of 7 sites. So few sites make the known error itself unsure, and five of them are complex ions, which we calculated in salts of our own choice."]}, "run_times": {"this_property": ["r²SCAN single point with electric field gradients (10 atoms, 1,568 k-points): 3.8 min on 4 vCPUs (Intel Xeon).", "r²SCAN single point with electric field gradients on a coarser k-mesh as a check (10 atoms, 726 k-points): 39 s on 4 vCPUs (Intel Xeon).", "r²SCAN single point (10 atoms, 392 k-points): 44 s on 4 vCPUs (AMD EPYC).", "Together these used 21 vCPU-minutes."]}}